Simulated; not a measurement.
{"formula": "PbPd(BO3)2", "space_group": "R-3", "property": "spin–orbit splittings at the band edges", "method": {"name": "r²SCAN with spin–orbit coupling", "program": "dft", "known_error": "In our tests on 11 semiconductors with no atom heavier than tellurium, r²SCAN's split-off energies were typically 5% under the measured ones (in Carrier and Wei, arXiv:cond-mat/0403409), while its gaps are usually too narrow, and its spin splittings have had only one test against measurement (Sakano et al., arXiv:1205.3005)."}, "notes": ["The bands, and so the gap, were made self-consistent with spin–orbit coupling, with no atom moved.", "The crystal has an inversion, which with time reversal keeps every level twofold, so no band's spins are split.", "Coordinates of k are in the reciprocal axes of the conventional cell.", "The remaining notes are on the crystal's structure and ground state.", "In our tests on compounds of Rh, Ir, Pd, Pt or Au with oxygen or a halogen, the gap in r²SCAN was typically 30 to 50% narrower than HSE06's, which may itself be too wide."], "values": {"r²SCAN_gap_without_the_coupling_eV": 1.71, "r²SCAN_gap_with_the_coupling_eV": 1.69, "valence_top_at": "zone-boundary point k = (0, 0.5, 1)", "conduction_bottom_at": "zone-boundary point k = (0.5, 0, 0.5)", "valence_spin_splitting_meV": 0, "valence_spin_splitting_coefficient_α_eV_Å": 0, "conduction_spin_splitting_meV": 0, "conduction_spin_splitting_coefficient_α_eV_Å": 0}, "structure": {"cell": {"a": 4.854, "c": 17.006}, "sites": [["Pb", "3a", 0, 0, 0], ["Pd", "3b", 0, 0, 0.5], ["B", "6c", 0, 0, 0.2294], ["O", "18f", 0.0332, 0.405, 0.9014]], "relaxed_in": "r²SCAN", "starting_structure": "a calculated one from the Alexandria database"}, "ground_state": {"method": "r²SCAN", "program": "dft", "energy_above_hull_meV_per_atom": 40, "magnetic_order": "none"}, "notes_on_the_results": {"notes": ["Without the coupling, neither edge is a threefold level that lies clear of the other bands, so no split-off energy is given."]}, "run_times": {"this_property": ["r²SCAN+SOC single point with band energies (10 atoms, 81 k-points, with a search for the band edges over many further k-points): 5 s on 16 vCPUs (AMD EPYC)."]}}